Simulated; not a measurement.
{"formula": "K4PtAs2", "space_group": "R-3m", "property": "magnetic ground state among collinear orders", "method": {"name": "r²SCAN+rVV10", "program": "dft", "known_error": "On insulators without a U in our tests, it told rightly whether a magnet has a net moment or is an antiferromagnet in 124 of 135, missed measured ordered moments by 0.4 μB on average, and gave an order to 9 of 22 that really have none. Its competing phases and elements may have used any of our builds. Put on one zero, their energies agreed within 0.13 meV per atom in nine of ten, but about one magnetic run in fifty ended in another state."}, "notes": ["The moments are spins alone, and a site's is that within a sphere whose radius is about 0.4 of its atom's shortest bond.", "The values with spin–orbit coupling rest on a further run, with no atom moved and the spins started along c. All the others leave it out.", "The ground state's two gaps alone don't show whether spin–orbit coupling has inverted the bands.", "Without a U, the gap in r²SCAN+rVV10 of a compound with moments on an open d shell can be several times too narrow.", "With spin–orbit coupling a gap in r²SCAN+rVV10 is usually too narrow, unless the bands are inverted, so it needn't be nearer the real one than the gap without.", "The magnetic orders were compared without spin–orbit coupling, which is strong on Pt, and can change which is lowest."], "caution": "Some of these results are doubtful; see the notes after them.", "structure": {"cell": {"a": 5.59, "c": 27.11}, "sites": [["K", "6c", 0, 0, 0.2101], ["K", "6c", 0, 0, 0.371], ["Pt", "3a", 0, 0, 0], ["As", "6c", 0, 0, 0.0863]], "relaxed_in": "r²SCAN+rVV10", "starting_structure": "a calculated one from the Alexandria database"}, "values": {"magnetic_order": "antiferromagnetic", "kind_of_order_is_decided_in_this_method": true, "net_moment_μB_per_formula_unit": 0.0, "site_moments_μB": {"Pt": [0.49, -0.49], "As": [0.18, -0.18]}, "with_spin_orbit": {"sizes_of_spin_moments_μB": {"Pt": 0.47, "As": 0.18}}, "without_it_on_the_same_k_points": {"sizes_of_spin_moments_μB": {"Pt": 0.49, "As": 0.18}}, "list_of_orders": [{"order": "the ground state's order (spins opposed in 2/3 of the Pt–Pt pairs at 5.59 Å and 2/3 at 9.60 Å)", "energy_meV_per_magnetic_atom": -64}, {"order": "spins opposed in 2/3 of the Pt–Pt pairs at 5.59 Å and 1/3 at 9.60 Å", "energy_meV_per_magnetic_atom": -61}, {"order": "spins opposed in none of the Pt–Pt pairs at 5.59 Å and all at 9.60 Å", "energy_meV_per_magnetic_atom": -4.5}, {"order": "parallel spins", "energy_meV_per_magnetic_atom": 0}]}, "ground_state": {"method": "r²SCAN+rVV10", "program": "dft", "energy_above_hull_meV_per_atom": 24}, "notes_on_the_results": {"notes": ["By their coarse meshes of k-points, the list's energies can be several meV off.", "Spins are opposed in 2/3 of the Pt–Pt pairs at 5.59 Å. The spins form alternating (012) layers, 4.6 Å apart.", "This is the lowest state found from five collinear starts. The list's distances and energies, per Pt, are from rougher runs with fewer k-points, on the structure relaxed from parallel spins. With the full k-points, and relaxed only where that promised a gain, this state lies 62 meV per Pt below parallel spins. Relaxing this order promised next to no gain, so its structure is the one to which the parallel start relaxed. The list leaves out the state without moments, which lies at +87.", "By our own fit to the orders' energies, the Pt–Pt pairs at 5.59 Å favour opposed spins, yet this order has 1/3 of them parallel. So a non-collinear order, which this search leaves out, is likely to be lower."]}}